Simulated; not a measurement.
{"formula": "Sc2Rh3Si", "space_group": "R-3m", "property": "Bader charges", "method": {"name": "r²SCAN, with Bader's analysis of the density", "program": "our DFT code", "known_error": "In our tests on over 100 crystals, our DFT code's and VASP's mean charges of an element differed by 0.01 e in the median, and by about 0.3 e at most, in perchlorates, where our DFT code's match a calculation with all the electrons."}, "notes": ["A Bader charge is not an oxidation state: in a salt it's usually smaller, and in an alloy it also counts how the atoms share the space.", "Our own script averages the atoms' charges, and gives any maximum of the density on a bond between two like atoms of a non-metal or metalloid to those atoms.", "Electrons between the atoms, as in an electride, count as an atom's unless the density has a maximum there."], "values": {"mean_charges_e": {"Sc": 1.58, "Rh": -1.17, "Si": 0.36}, "mean_basin_volumes_Å3": {"Sc": 10.9, "Rh": 19.9, "Si": 12.8}}, "structure": {"cell": {"a": 5.397, "c": 11.203}, "sites": [["Sc", "6c", 0, 0, 0.37], ["Rh", "9d", 0.5, 0, 0.5], ["Si", "3a", 0, 0, 0]], "relaxed_in": "r²SCAN", "starting_structure": "a calculated one from the Alexandria database"}, "ground_state": {"method": "r²SCAN", "program": "our DFT code", "energy_above_hull_meV_per_atom": 49, "magnetic_order": "none"}, "run_times": {"this_property": ["Our DFT code, r²SCAN single point with Bader charges (6 atoms, 10×10×10 k-mesh): 20 s on 4 vCPUs (Intel Xeon)."]}}